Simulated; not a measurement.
{"material": "amorphous SiO₂/largely crystalline HfO₂ with an oxide layer of 75% C and 25% Dy", "family": "dipole layers between amorphous silica and largely crystalline hafnia", "design": {"dopant": "Dy", "codopant": "C", "share": 75}, "added_cations_1e14_per_cm2": {"C": 5.44, "Dy": 1.81}, "method": "Learned potentials made this structure. NEP89 quenched the two films, and PET-MAD relaxed them, and then, with every mass set to 25 u, melted the middle of the stack at 5000 K, held it at 3200 K for 4.5 ps, cooled it to 1400 K in 9 ps and then to 100 K, and relaxed it. r²SCAN in our DFT code at 500 eV (PAW, Γ point, dipole correction) then relaxed it for up to 12 steps, towards 0.12 eV/Å. Atoms tagged 0 stayed where the potentials put them, and those tagged 2 moved as one body. The undoped stacks' and crystalline oxides' values were calculated beforehand in our DFT code, with the same PAW files. A threshold shift is the vacuum step of a blank, which is the same stack with a layer of HfO₂, less this stack's. The learned potential is poor for open 4f shells, so it melted Y in place of Dy, and only the DFT relaxation tells the two apart. There Dy is trivalent, with its 4f electrons held in the core, so their levels are left out of the gap. In trials with C alone, no chain of bonds joined the silica to the hafnia in 12 of 16 cells. The shift of such a cell is that of two separate faces with the oxide between them, and not of a bonded gate stack. About half of the carbon was free CO₂.", "check_against_measurements": "This method missed its check: for six elements, differences between mean shifts were 0.32 V off, where 0.25 was allowed and predicting no change gives 0.44. That supports a large change's direction, and not its size. The other quantities are unchecked. No measured shift was compared for C. Measured with Dy alone, in other stacks: about −0.25 V from a 1 nm cap, of which an unknown share reached the interface (Van Elshocht et al., Journal of Vacuum Science and Technology B 27, 209, 2009).", "limits": "There is no silicon channel, gate metal or fixed charge, and the layer was put at the interface by hand. The potentials have no explicit long-range electrostatics. PET-MAD's energies favour large dipoles more than r²SCAN's do, so it probably exaggerates differences between layers. The slab's free faces can set its gap. The melt's height is fixed by an assumed volume for each oxide, which the added thickness mostly repeats.", "note": "This is one small glass. Its step scatters from glass to glass by 0.6 to 1.2 V, depending on the layer, so only the mean of many is a prediction. A state's shares are as our DFT code divides it among the atoms, and another division would give other shares.", "caution": "Some of these results are doubtful; see the notes after them.", "zero_of_the_shifts": "The blank only adds HfO₂ to HfO₂, which should shift nothing, yet its vacuum step lies 0.26 ± 0.05 V from that of the stack with no layer, for an unknown cause. So the zero of these shifts is unsure by about that much, and those from the blank were mostly more negative than the measured ones.", "r2SCAN": {"vacuum_step_hafnia_less_silica_eV": -0.776, "slab_gap_eV": 3.952, "highest_filled_state_shares": {"Si": 0.0, "O": 0.95, "Hf": 0.04, "C": 0.0, "Dy": 0.01}, "lowest_empty_state_shares": {"Si": 0.0, "O": 0.42, "Hf": 0.57, "C": 0.01, "Dy": 0.0}, "threshold_shift_V": 0.155, "largest_force_left_eV_per_angstrom": 0.1, "dopants": {"C": {"effective_coordination_number": 2.48, "oxygen_bond_angstrom": 1.222, "share_of_its_oxygens_on_Si": 0.07, "share_of_its_oxygens_on_Hf": 0.47}, "Dy": {"effective_coordination_number": 4.99, "oxygen_bond_angstrom": 2.279, "share_of_its_oxygens_on_Si": 0.0, "share_of_its_oxygens_on_Hf": 0.8}}, "Si_O_Si_bridges": 47, "oxygens_on_one_Si": 2, "O_O_bonds": 0}, "structure_from_the_learned_potentials": {"cell_angstrom": [10.5, 10.5, 30.0], "elements": "Si O O Si Si O O O O Si O O O Si O Si O Si O O O O Si O Si Si Si Si O O Si O O O Si Si Si Si O O O O Si O O O Si O O O O O O O O Si O O O O O O O O O Si O Si O Si O Si O O O Hf O O Hf O Hf Hf Hf O O Hf Hf O Hf O O O Hf O Hf O O O O O Hf Hf O O Hf O Hf O O O O O O Hf Hf O O Hf O O O O O Hf O Hf O O O Hf O Hf O O O Hf Hf O O Hf O O O O O O O C O Dy O O Dy C C C O O C C O O O O O O O", "tags": "01111010111010101101110001110011001101001000010100111111110111100010000121221121212121122221121111212221221111211112212212112222221221121211212111111111111111111111111", "positions_angstrom": [[6.169, 8.598, 8.389], [0.564, 0.027, 11.583], [9.65, 3.211, 9.481], [9.806, 9.983, 10.755], [8.327, 5.158, 13.0], [3.147, 6.063, 6.63], [2.675, 5.424, 11.216], [7.966, 6.501, 5.886], [5.36, 8.251, 9.742], [7.993, 7.927, 11.942], [0.382, 1.351, 16.695], [3.481, 0.656, 8.05], [6.8, 4.659, 12.958], [1.668, 5.991, 7.32], [6.466, 8.4, 12.194], [1.436, 3.488, 6.021], [1.877, 9.285, 13.398], [0.85, 0.034, 13.194], [7.749, 8.847, 8.58], [1.878, 4.08, 13.41], [4.983, 1.254, 10.067], [1.476, 7.682, 11.238], [9.06, 3.06, 6.366], [9.16, 4.525, 7.011], [2.323, 1.757, 8.237], [10.176, 3.978, 10.785], [5.468, 4.82, 12.049], [1.589, 6.313, 10.36], [2.502, 4.258, 5.008], [5.231, 5.897, 5.23], [8.849, 7.887, 9.232], [9.004, 4.319, 11.823], [0.892, 1.212, 8.759], [1.892, 6.64, 8.8], [5.26, 7.807, 11.28], [1.844, 2.684, 12.571], [6.396, 6.218, 6.374], [2.409, 8.048, 12.533], [6.425, 4.864, 7.311], [9.197, 1.808, 7.4], [8.435, 6.781, 12.993], [5.918, 7.503, 7.229], [6.14, 3.351, 6.734], [2.119, 2.193, 6.685], [5.834, 2.175, 7.804], [3.026, 2.832, 9.297], [3.899, 4.96, 5.657], [3.901, 8.317, 11.968], [10.445, 3.09, 5.426], [4.702, 3.563, 5.985], [2.414, 6.726, 13.494], [3.247, 2.32, 11.862], [0.25, 5.427, 10.379], [0.713, 2.939, 11.449], [5.472, 6.215, 11.257], [4.11, 2.555, 10.523], [5.2, 3.698, 10.915], [9.132, 0.693, 9.909], [7.493, 2.953, 5.851], [4.314, 4.869, 13.174], [8.168, 7.177, 10.518], [10.106, 8.803, 9.67], [1.542, 1.456, 13.545], [9.209, 6.753, 8.218], [0.376, 6.528, 6.399], [5.028, 0.92, 8.468], [8.816, 9.314, 11.872], [9.854, 1.72, 8.882], [5.696, 10.062, 7.968], [9.309, 6.097, 6.769], [1.32, 4.409, 7.38], [2.796, 5.288, 12.867], [7.37, 10.132, 23.175], [3.223, 1.045, 16.651], [2.117, 2.397, 24.94], [5.621, 3.768, 23.465], [1.851, 1.246, 20.627], [1.293, 10.248, 18.695], [3.872, 6.352, 24.568], [2.178, 9.039, 21.377], [2.12, 3.767, 23.467], [1.281, 8.532, 17.64], [9.12, 9.019, 23.468], [7.416, 10.005, 19.823], [5.623, 5.207, 24.991], [7.639, 1.244, 21.078], [0.577, 10.029, 20.576], [7.369, 7.607, 22.983], [0.372, 6.354, 24.568], [0.367, 7.606, 22.983], [9.12, 7.648, 24.941], [5.61, 8.699, 21.368], [0.375, 2.921, 20.794], [5.622, 10.457, 24.99], [3.846, 7.788, 20.842], [4.06, 0.67, 19.171], [2.253, 3.643, 21.439], [8.92, 3.435, 21.381], [2.117, 7.647, 24.943], [7.149, 2.264, 19.53], [2.119, 9.018, 23.469], [7.372, 6.353, 24.567], [3.865, 7.606, 22.984], [8.26, 4.28, 18.248], [0.37, 1.104, 24.565], [0.37, 10.131, 23.177], [2.166, 1.564, 18.36], [5.097, 6.248, 20.463], [3.337, 3.071, 19.199], [5.192, 3.663, 21.152], [0.366, 2.355, 22.981], [10.152, 8.866, 16.665], [3.923, 3.817, 15.897], [9.595, 0.124, 16.017], [0.185, 6.633, 20.879], [9.12, 10.457, 24.991], [3.864, 2.355, 22.982], [3.626, 4.78, 20.337], [0.372, 4.883, 23.178], [2.121, 10.456, 24.992], [2.81, 9.369, 16.502], [5.618, 2.398, 24.936], [0.267, 4.883, 20.195], [7.499, 8.206, 20.768], [2.123, 5.205, 24.992], [3.871, 1.104, 24.566], [9.118, 2.398, 24.937], [3.871, 4.882, 23.177], [5.618, 7.648, 24.939], [9.121, 3.769, 23.465], [9.286, 8.922, 21.401], [7.371, 1.105, 24.564], [3.87, 10.131, 23.178], [4.917, 10.093, 16.651], [7.092, 7.61, 18.381], [5.62, 9.019, 23.466], [4.002, 1.814, 20.868], [7.366, 2.358, 22.98], [5.673, 0.945, 21.384], [9.286, 2.79, 17.539], [9.122, 5.207, 24.991], [10.213, 4.194, 16.193], [7.371, 4.884, 23.175], [8.534, 6.479, 20.585], [8.199, 1.026, 17.206], [6.8, 6.486, 16.378], [2.391, 6.341, 20.944], [6.96, 7.025, 17.378], [2.104, 6.67, 17.218], [7.42, 4.512, 20.145], [7.437, 9.997, 14.838], [3.632, 5.534, 18.334], [6.169, 0.635, 18.317], [9.352, 3.976, 15.302], [3.673, 10.322, 16.6], [6.959, 0.17, 14.012], [3.298, 7.743, 18.732], [8.614, 2.943, 15.38], [3.039, 6.61, 18.086], [4.781, 3.251, 16.407], [9.186, 4.88, 14.367], [6.491, 0.848, 13.212], [10.047, 10.44, 14.093], [0.435, 8.018, 19.466], [0.407, 2.639, 18.803], [9.718, 1.016, 20.788], [5.673, 2.698, 16.922]]}, "structure_after_r2SCAN": {"cell_angstrom": [10.5, 10.5, 30.0], "elements": "Si O O Si Si O O O O Si O O O Si O Si O Si O O O O Si O Si Si Si Si O O Si O O O Si Si Si Si O O O O Si O O O Si O O O O O O O O Si O O O O O O O O O Si O Si O Si O Si O O O Hf O O Hf O Hf Hf Hf O O Hf Hf O Hf O O O Hf O Hf O O O O O Hf Hf O O Hf O Hf O O O O O O Hf Hf O O Hf O O O O O Hf O Hf O O O Hf O Hf O O O Hf Hf O O Hf O O O O O O O C O Dy O O Dy C C C O O C C O O O O O O O", "tags": "01111010111010101101110001110011001101001000010100111111110111100010000121221121212121122221121111212221221111211112212212112222221221121211212111111111111111111111111", "positions_angstrom": [[6.169, 8.598, 8.389], [0.517, -0.003, 11.628], [9.621, 3.198, 9.511], [9.78, 9.966, 10.768], [8.335, 5.1, 13.068], [3.147, 6.063, 6.63], [2.671, 5.4, 11.212], [7.966, 6.501, 5.886], [5.387, 8.251, 9.752], [8.009, 7.862, 11.964], [0.214, 0.973, 16.768], [3.481, 0.656, 8.05], [6.815, 4.624, 12.883], [1.668, 5.991, 7.32], [6.471, 8.292, 12.226], [1.436, 3.488, 6.021], [1.94, 9.286, 13.378], [0.826, -0.031, 13.237], [7.749, 8.847, 8.58], [1.893, 4.036, 13.396], [4.978, 1.22, 10.069], [1.468, 7.656, 11.249], [9.06, 3.06, 6.366], [9.16, 4.525, 7.011], [2.323, 1.757, 8.237], [10.2, 3.952, 10.81], [5.462, 4.791, 12.025], [1.586, 6.295, 10.362], [2.502, 4.258, 5.008], [5.231, 5.897, 5.23], [8.841, 7.878, 9.241], [9.131, 4.27, 11.96], [0.892, 1.212, 8.759], [1.892, 6.64, 8.8], [5.272, 7.752, 11.273], [1.832, 2.629, 12.58], [6.396, 6.218, 6.374], [2.422, 8.017, 12.532], [6.425, 4.864, 7.311], [9.197, 1.808, 7.4], [8.487, 6.725, 13.019], [5.918, 7.503, 7.229], [6.14, 3.351, 6.734], [2.119, 2.193, 6.685], [5.834, 2.175, 7.804], [3.024, 2.812, 9.314], [3.899, 4.96, 5.657], [3.911, 8.258, 11.95], [10.445, 3.09, 5.426], [4.702, 3.563, 5.985], [2.411, 6.693, 13.491], [3.24, 2.22, 11.89], [0.25, 5.401, 10.365], [0.769, 2.903, 11.398], [5.455, 6.161, 11.194], [4.089, 2.499, 10.549], [5.168, 3.646, 10.925], [9.135, 0.678, 9.902], [7.493, 2.953, 5.851], [4.322, 4.859, 13.166], [8.178, 7.141, 10.522], [10.097, 8.789, 9.684], [1.434, 1.436, 13.568], [9.209, 6.753, 8.218], [0.376, 6.528, 6.399], [5.028, 0.92, 8.468], [8.775, 9.284, 11.865], [9.854, 1.72, 8.882], [5.696, 10.062, 7.968], [9.309, 6.097, 6.769], [1.32, 4.409, 7.38], [2.797, 5.257, 12.862], [7.02, 9.504, 23.339], [2.965, 0.456, 16.83], [1.766, 1.769, 25.105], [5.27, 3.14, 23.629], [1.545, 0.644, 20.758], [0.965, 9.693, 18.813], [3.522, 5.724, 24.732], [1.811, 8.418, 21.531], [1.77, 3.139, 23.632], [0.931, 7.99, 17.751], [8.769, 8.39, 23.632], [7.066, 9.435, 19.943], [5.273, 4.578, 25.156], [7.28, 0.649, 21.238], [0.251, 9.439, 20.698], [7.018, 6.978, 23.148], [0.022, 5.725, 24.732], [0.017, 6.977, 23.148], [8.77, 7.02, 25.105], [5.261, 8.069, 21.521], [0.022, 2.319, 20.951], [5.272, 9.829, 25.155], [3.497, 7.18, 21.003], [3.836, 0.065, 19.336], [1.882, 3.038, 21.598], [8.55, 2.807, 21.533], [1.767, 7.019, 25.107], [6.659, 1.671, 19.746], [1.769, 8.389, 23.633], [7.022, 5.725, 24.731], [3.515, 6.977, 23.149], [7.959, 3.65, 18.472], [0.02, 0.476, 24.73], [0.02, 9.503, 23.342], [1.901, 0.996, 18.532], [4.709, 5.619, 20.617], [3.078, 2.465, 19.376], [4.862, 3.05, 21.367], [0.016, 1.727, 23.146], [9.889, 8.486, 16.691], [3.654, 3.236, 15.895], [9.437, -0.23, 16.048], [-0.139, 6.068, 21.021], [8.77, 9.828, 25.155], [3.513, 1.727, 23.146], [3.266, 4.159, 20.527], [0.022, 4.254, 23.342], [1.771, 9.828, 25.156], [2.557, 8.781, 16.685], [5.267, 1.77, 25.101], [-0.124, 4.304, 20.39], [7.161, 7.623, 20.925], [1.773, 4.577, 25.157], [3.52, 0.476, 24.73], [8.767, 1.77, 25.101], [3.52, 4.254, 23.342], [5.268, 7.02, 25.103], [8.77, 3.141, 23.63], [8.948, 8.323, 21.55], [7.021, 0.477, 24.728], [3.519, 9.503, 23.342], [4.67, 9.525, 16.759], [6.555, 6.999, 18.578], [5.269, 8.391, 23.631], [3.752, 1.173, 21.042], [7.016, 1.729, 23.145], [5.354, 0.288, 21.68], [9.139, 2.414, 17.596], [8.771, 4.579, 25.155], [9.941, 4.026, 16.382], [7.021, 4.256, 23.34], [8.155, 5.902, 20.712], [8.038, 0.675, 17.265], [6.469, 5.891, 16.539], [2.021, 5.74, 21.11], [6.525, 6.428, 17.555], [1.746, 6.118, 17.324], [7.05, 3.913, 20.357], [7.33, 9.982, 14.741], [3.152, 4.908, 18.522], [5.938, 0.098, 18.388], [9.143, 3.805, 15.427], [3.42, 9.737, 16.757], [6.806, 0.19, 13.968], [2.899, 7.126, 18.91], [8.491, 2.718, 15.39], [2.626, 6.013, 18.245], [4.49, 2.68, 16.457], [8.971, 4.769, 14.541], [6.276, 0.885, 13.221], [10.054, 10.222, 14.151], [0.071, 7.445, 19.563], [0.154, 2.108, 18.956], [9.386, 0.423, 20.9], [5.373, 2.149, 17.011]]}, "notes_on_the_results": {"known_limit": "Where our DFT code holds a lanthanide's 4f shell in the core, it uses pslibrary's PAW files with an added f projector. That projector was set by agreement with VASP, so a repeat in VASP isn't wholly independent. "}, "run_times": ["melt and quench of 2 cells with the learned potential PET-MAD, 64 runs (167 atoms): 2,157 to 5,094 s each on 4 vCPUs (AMD EPYC, Intel Xeon).", "r²SCAN relaxation in our DFT code, 122 runs (167 atoms): 182 to 1,385 s each on 16 vCPUs (AMD EPYC, Intel Xeon).", "HSE06 single point in our DFT code, 4 runs (167 atoms): 470 to 719 s each on 16 vCPUs (AMD EPYC).", "r²SCAN relaxation in our DFT code (167 atoms): 643 s on 16 vCPUs (AMD EPYC)."]}